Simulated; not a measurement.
{"formula": "K5BaH7", "space_group": "Cmcm", "property": "refractive index and optical absorption", "method": {"name": "r²SCAN by independent particles, moved to HSE06's gap, without excitons, local fields, phonons or spin–orbit coupling", "program": "dft", "known_error": "In our tests on 54 crystals with direct gaps over 1.2 eV, it missed the refractive index measured below the gap by 3% on average, while Abbe numbers were about a quarter too high, and absorption near the edge was often only half the measured."}, "notes": ["The onsets share the error of HSE06's gap. In our tests on 150 semiconductors to which it gave 1 to 4 eV, HSE06 missed the measured gap by 0.3 eV on average, and was up to about 1 eV too narrow in ionic ones.", "The remaining notes are on the crystal's structure and ground state.", "The gap in r²SCAN is typically 20 to 30% too narrow, by our tests."], "structure": {"cell": {"a": 3.931, "b": 13.173, "c": 22.307}, "sites": [["K", "4a", 0, 0, 0], ["K", "8f", 0, 0.2755, 0.0764], ["K", "8f", 0, 0.455, 0.654], ["Ba", "4c", 0, 0.8021, 0.25], ["H", "4c", 0, 0.433, 0.25], ["H", "8f", 0, 0.0962, 0.6221], ["H", "8f", 0, 0.1979, 0.1851], ["H", "8f", 0, 0.3666, 0.5376]], "relaxed_in": "r²SCAN", "starting_structure": "a calculated one from the Alexandria database"}, "values": {"refractive_index_at_long_wavelengths": 1.64, "electronic_permittivity": 2.69, "refractive_index_at_589_nm": 1.69, "refractive_index_at_589_nm_by_polarisation": {"along a": 1.71, "along b": 1.69, "along c": 1.68}, "birefringence_at_long_wavelengths": 0.022, "birefringence_at_589_nm": 0.025, "abbe_number": 18, "onset_of_direct_absorption_at_1_per_μm_eV": 3.96, "onset_above_band_gap_eV": 0.05, "onset_of_direct_absorption_at_10_per_μm_eV": 4.63, "direct_absorption_at_589_nm_per_μm": 0, "efficiency_of_an_ideal_solar_cell_0.5_μm_thick_by_direct_absorption_percent": 0.0}, "ground_state": {"method": "r²SCAN", "program": "dft", "energy_above_hull_meV_per_atom": 34, "magnetic_order": "none"}, "notes_on_the_results": {"notes": ["Every transition is moved up by 0.63 eV, which makes the least direct gap 3.94 eV, as in HSE06. The band gap in HSE06 is 3.91 eV, and without phonons nothing is absorbed between the two.", "The transition across r²SCAN's least direct gap, at Γ, is allowed: its Kane energy 2|p|²/m is 1.42 eV, as a mean over polarisations (0.00 along a, 4.3 along b and 0.01 along c). That is summed over the 2 transitions within about 0.03 eV of the lowest. Another strong transition lies only 0.14 eV higher, and isn't counted.", "Some polarisation reaches 1 per μm at 3.94 eV, and at 4.57 eV all of them do, a spread of 0.63 eV. By axis, it is first reached at 4.50 eV along a, 3.94 eV along b and 4.57 eV along c.", "Up to 11 eV, the mean ε₂, smoothed by 0.1 eV, has peaks of 3.8 at 5.5 eV and 2.0 at 8.7 eV."]}, "run_times": {"this_property": ["HSE06 single point with band energies (26 atoms, 15 k-points, bands at 5 k-points): 23 s on 16 vCPUs (Intel Xeon).", "r²SCAN single point with independent-particle optics (26 atoms, 40 k-points, 20-point k-mesh for the optics, 180 bands, k·p interpolation between the k-points): 2.4 min on 4 vCPUs (Intel Xeon).", "r²SCAN single point with independent-particle optics (26 atoms, 40 k-points, 1 k-point for the optics, 59 empty bands): 35 s on 4 vCPUs (Intel Xeon).", "Together these used 18 vCPU-minutes."]}}